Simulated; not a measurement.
{"formula": "Ba2LaOsO6", "space_group": "C2/m", "property": "magnetic ground state among collinear orders", "method": {"name": "r²SCAN", "program": "dft", "known_error": "On insulators without a U in our tests, it told rightly whether a magnet has a net moment or is an antiferromagnet in 124 of 135, missed measured ordered moments by 0.4 μB on average, and gave an order to 9 of 22 that really have none. Its competing phases and elements may have used any of our builds. Put on one zero, their energies agreed within 0.13 meV per atom in nine of ten, but about one magnetic run in fifty ended in another state."}, "notes": ["The moments are spins alone, and a site's is that within a sphere whose radius is about 0.4 of its atom's shortest bond. That holds only a third to three quarters of a 4d or 5d ion's spin.", "A label such as O1 counts that element's sites, in the structure's order.", "The values with spin–orbit coupling rest on a further run, with no atom moved and the spins started along c. All the others leave it out.", "The magnetic orders were compared without spin–orbit coupling, which is strong on Os, and can change which is lowest."], "caution": "Some of these results are doubtful; see the notes after them.", "structure": {"cell": {"a": 10.483, "b": 6.042, "c": 6.113, "beta": 125.23}, "sites": [["Ba", "4i", 0.248, 0, 0.7446], ["La", "2a", 0, 0, 0], ["Os", "2d", 0, 0.5, 0.5], ["O", "4i", 0.2735, 0, 0.2207], ["O", "8j", 0.0282, 0.2705, 0.303]], "relaxed_in": "r²SCAN", "starting_structure": "a calculated one, made by putting other elements into a structure from the Materials Project or the Crystallography Open Database and relaxing it with the learned potential PET-OMat"}, "values": {"magnetic_order": "antiferromagnetic", "kind_of_order_is_decided_in_this_method": true, "net_moment_μB_per_formula_unit": 0.0, "site_moments_μB": {"Os": [1.37, -1.37], "O1": [0.1, -0.1], "O2": [0.09, -0.09]}, "with_spin_orbit": {"sizes_of_spin_moments_μB": {"Os": 1.32}}, "without_it_on_the_same_k_points": {"sizes_of_spin_moments_μB": {"Os": 1.37}}, "list_of_orders": [{"order": "the ground state's order (spins opposed in 2/3 of the Os–Os pairs at 6.05 Å, half at 6.08 Å and all at 6.12 Å)", "energy_meV_per_magnetic_atom": -47}, {"order": "spins opposed in 2/3 of the Os–Os pairs at 6.05 Å, all at 6.08 Å and none at 6.12 Å", "energy_meV_per_magnetic_atom": -47}, {"order": "spins opposed in 2/3 of the Os–Os pairs at 6.05 Å, half at 6.08 Å and none at 6.12 Å", "energy_meV_per_magnetic_atom": -39}, {"order": "spins opposed in 2/3 of the Os–Os pairs at 6.05 Å, none at 6.08 Å and all at 6.12 Å", "energy_meV_per_magnetic_atom": -37}, {"order": "parallel spins", "energy_meV_per_magnetic_atom": 0}]}, "ground_state": {"method": "r²SCAN", "program": "dft", "energy_above_hull_meV_per_atom": 0}, "notes_on_the_results": {"notes": ["By their coarse meshes of k-points, the list's energies can be several meV off.", "Spins are opposed in 2/3 of the Os–Os pairs at 6.05 Å and in half at 6.08 Å. The spins form alternating (1 1 −1) layers, 4.3 Å apart. With its spins parallel, the net moment is 3.00 μB per formula unit, which counts the spin outside the spheres too.", "This is the lowest state found from seven collinear starts. The list's distances and energies, per Os, are from rougher runs with fewer k-points, on the structure relaxed from parallel spins. With the two compared states relaxed and with the full k-points, this state lies 48 meV per Os below parallel spins. The list leaves out further states, from −35 up.", "Without a U, the gap in r²SCAN of a compound with moments on an open d shell can be several times too narrow."]}}